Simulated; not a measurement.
{"formula": "SiC", "space_group": "P6_3mc", "property": "Seebeck coefficient against doping and temperature", "of": {"carriers": "holes"}, "method": {"name": "Boltzmann equation at a constant relaxation time, on HSE06's bands with spin–orbit coupling, as our own script fitted them to its levels and r²SCAN's", "program": "Our DFT code and BoltzTraP2 26.3.1", "known_error": "In our only tests with gaps over 1 eV in r²SCAN, on three oxides and TiCoSb, whose gaps reach 2.2 eV, it fell short of all 14 measured coefficients, typically by a third. Our checks add no k-points between the lines that a note describes, so a value can occasionally be off by several times what they show, above all where many bands cross near an edge, as in a supercell."}, "notes": ["Each mass is that of one parabolic band with as many holes and the same conductivity or Seebeck coefficient.", "The values without an axis are for grains of all orientations side by side.", "While one sign of carrier conducts, the coefficient depends on how the relaxation time changes with energy, and not on its length. The second set of values has scattering in proportion to the density of states, which in doped crystals missed measurements by more, nearly always falling short, and sometimes had the wrong sign.", "Doping only moves the Fermi level in the static crystal's bands, which is crude at 10²¹ per cm³. Phonon drag and polarons are left out, and whether the crystal can be so doped or so heated isn't calculated.", "The remaining notes are on the crystal's structure and ground state.", "A crystal with this formula and space group has been made, but this one began from another, predicted structure, and needn't have the same arrangement of atoms.", "The gap in r²SCAN is typically 20 to 30% too narrow, by our tests."], "caution": "Some of these results are doubtful; see the notes after them.", "values": {"net_doping_per_cm3": [1e+18, 1e+19, 1e+20, 1e+21], "seebeck_coefficient_microvolt_per_K": {"300 K": [604, 406, 215, 67], "600 K": [692, 494, 298, 119], "900 K": [740, 542, 345, 157]}, "seebeck_coefficient_with_scattering_by_density_of_states_microvolt_per_K": {"300 K": [554, 358, 173, 47], "600 K": [645, 447, 253, 87], "900 K": [695, 497, 301, 121]}, "seebeck_coefficient_by_axis_microvolt_per_K": {"a": {"300 K": [601, 404, 211, 65], "600 K": [688, 490, 294, 118], "900 K": [739, 541, 344, 159]}, "c": {"300 K": [608, 411, 222, 70], "600 K": [699, 501, 304, 120], "900 K": [742, 544, 346, 153]}}, "conductivity_over_relaxation_time_1e18_per_ohm_m_s": {"300 K": [0.022, 0.23, 2.3, 27], "600 K": [0.025, 0.25, 2.5, 26], "900 K": [0.025, 0.25, 2.6, 26]}, "conductivity_over_relaxation_time_by_axis_1e18_per_ohm_m_s": {"a": {"300 K": [0.023, 0.23, 2.4, 26], "600 K": [0.024, 0.24, 2.5, 25], "900 K": [0.025, 0.25, 2.5, 25]}, "c": {"300 K": [0.022, 0.22, 2.3, 29], "600 K": [0.025, 0.25, 2.6, 28], "900 K": [0.027, 0.27, 2.7, 28]}}, "fermi_level_below_the_valence_band_top_eV": {"300 K": [-0.11, -0.05, 0.02, 0.17], "600 K": [-0.28, -0.16, -0.03, 0.16], "900 K": [-0.46, -0.28, -0.1, 0.13]}, "conductivity_mass_in_electron_masses": {"300 K": [1.3, 1.3, 1.2, 1.1], "600 K": [1.1, 1.1, 1.1, 1.1], "900 K": [1.1, 1.1, 1.1, 1.1]}, "seebeck_mass_in_electron_masses": {"300 K": [2.3, 2.3, 2.4, 2.3], "600 K": [2.3, 2.3, 2.3, 2.2], "900 K": [2.3, 2.3, 2.2, 2.2]}, "highest_power_factor_over_relaxation_time_1e10_W_per_m_K2_s": {"300 K": 14, "600 K": 38, "900 K": 64}, "doping_at_that_power_factor_per_cm3": {"300 K": 4e+20, "600 K": 8e+20, "900 K": 1e+21}, "seebeck_coefficient_at_that_power_factor_microvolt_per_K": {"300 K": 115, "600 K": 137, "900 K": 157}, "gap_of_these_bands_eV": 3.13}, "structure": {"cell": {"a": 3.078, "c": 10.076}, "sites": [["Si", "2a", 0, 0, 0], ["Si", "2b", "1/3", "2/3", 0.25], ["C", "2a", 0, 0, 0.1874], ["C", "2b", "1/3", "2/3", 0.4381]], "relaxed_in": "r²SCAN", "starting_structure": "a calculated one from the Alexandria database"}, "ground_state": {"method": "r²SCAN", "program": "our DFT code", "energy_above_hull_meV_per_atom": 0, "magnetic_order": "none"}, "notes_on_the_results": {"notes": ["The bands are r²SCAN's, corrected by a fit to HSE06's own levels at 62 k-points. Near the edges the fit misses a point that is left out of it by about 1 meV, on average.", "The bands have a gap of 3.13 eV, against a gap of 2.59 eV in r²SCAN with spin–orbit coupling.", "Within 0.3 eV of their top, the valence bands have maxima at Γ (one valley, shared by 2 bands), at Γ (one valley, 0.06 eV lower) and at A (one valley, shared by 3 bands of one spin, 0.24 eV lower). Valleys with a barrier of under 15 meV between them count as one. Where the coupling parts the spins, a valley that is named for a point may lie beside it. Where two bands cross, the interpolation can make the crossing look like a valley.", "The sums count the calculated bands' states within 1.2 eV of the band edges, with BoltzTraP2's limit on the Fermi function's argument (fd._FD_XMAX) set to 60. For the second set, our script finds the mean squared velocity at each energy in bins of 0.005 meV, on up to eight randomly shifted k-meshes.", "BoltzTraP2 interpolated the bands from 327 k-points that symmetry leaves distinct, and misses further points near the edges by about 2 meV. The crystal's lattice planes lie up to 10.1 Å apart, so each k-point near a band edge was put on a line of 16 across the zone, at right angles to those planes. As a check, the sums were repeated with lines of half as many, and with a Fourier series that is smoother from one line to the next, each time with other random shifts. That changes the given tables of Seebeck coefficients and conductivities by 2% or less, with a coefficient's size taken as at least 86 μV/K and at most 500.", "The highest power factor is sought among the dopings of 10¹⁷ to 10²¹ per cm³ that give the coefficient the carriers' own sign, and leave the Fermi level within 0.5 eV of the gap. At 900 K it is still rising at one of those limits.", "The remaining notes are on the crystal's structure and ground state.", "Another structure of this formula is level with the crystal within the error of its estimate. The estimate rests on a stored DFT result in VASP's r²SCAN, shifted by a fit to the scale of our DFT code's r²SCAN. Only the shift depends on a structure that a learned potential relaxed."]}, "run_times": {"this_property": ["Our DFT code, r²SCAN+SOC single point with band energies, 3 runs (8 atoms, 192 k-points): from 8 s (bands at 57 k-points) to 18 s (bands at 185 k-points) on 16 vCPUs, summing to 34 s.", "Our DFT code, r²SCAN+SOC single point with band energies, 2 runs (8 atoms, 192 k-points): 18 s (bands at 27 k-points) and 18 s (bands at 14 k-points) on 4 vCPUs.", "Gaussian-process model of a hybrid's correction to the bands, 3 runs: 1 to 2 s each on 4 vCPUs (AMD EPYC), summing to 4 s.", "Our DFT code, HSE06+SOC single point with band energies, 2 runs (8 atoms, 72 k-points, light settings): 3.2 min (bands at 28 k-points) and 3.4 min (bands at 20 k-points) on 16 vCPUs (AMD EPYC).", "BoltzTraP2, band interpolation and Boltzmann transport, 3 runs (8 atoms, 20 bands): from 51 s (327 irreducible k-points) to 63 s (247 irreducible k-points) on 4 vCPUs (Intel Xeon), summing to 2.8 min.", "BoltzTraP2, band interpolation and search for valleys (8 atoms, 20 bands, 148 irreducible k-points): 7 s on 4 vCPUs (Intel Xeon).", "Together these used 2.1 vCPU-hours."]}}